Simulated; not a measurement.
{"formula": "MnScGaS4", "space_group": "Pnma", "property": "orbital make-up of the electronic states", "method": {"name": "r²SCAN, with Löwdin's projections of the states", "program": "our DFT code", "known_error": "In our tests on 61 crystals, our DFT code and VASP agreed within 0.05 eV on a centre and 1 point on a share nine times in ten, but another choice of orbitals often changes a share by 10 to 60% of itself, and typically moves a centre by 0.1 eV, or by 0.3 for an early metal's d and 0.7 for a metal's p."}, "notes": ["Our DFT code projects the states on free atoms' orbitals, made orthogonal by Löwdin's method, and our own script averages over energy, so counts and shares are approximate.", "A shell's centre is the mean energy of the middle 80% of its filled states, over all its element's atoms, and its marks are the means around their 10% and 90% points. Its count includes its share of the bonds, so a formally empty shell has one too.", "Energies are from the valence-band top, and states are counted down to −12 eV, or −17 for Sc 3d, Ga 4s, Ga 4p and S 3p. A shell may have gaps between its marks, so its centre is a mean and needn't be a level. Weight in a distant band can pull a mark far out, and the centre too.", "The shares of the highest filled and the lowest empty state are means over any states that are degenerate with them. Those within 0.3 eV can differ, since a flatter band nearby can outweigh that state.", "The rest of the states lies in shells that aren't named, such as most elements' outer s, or in no orbital, as between the atoms. Most metals' empty p shells aren't projected on, so their neighbours' counts and shares take in part of that weight.", "The d shell of Sc is wide enough to take in part of the neighbours' states, so its weight in the filled states can be too high.", "The remaining notes are on the crystal's structure and ground state.", "r²SCAN can choose the wrong magnetic order, or give one to a crystal that really has none."], "caution": "The crystal's structure or ground state is in some doubt; see the notes after the results.", "values": {"filled_shells": {"Mn 3d": {"electrons_per_atom": 5.3, "centre_eV": -2.76, "lower_mark_eV": -4.2, "upper_mark_eV": -0.8}, "Sc 3d": {"electrons_per_atom": 1.5, "centre_eV": null, "lower_mark_eV": null, "upper_mark_eV": -1.3}, "Ga 4s": {"electrons_per_atom": 0.9, "centre_eV": -8.58, "lower_mark_eV": -13.9, "upper_mark_eV": -5.2}, "Ga 4p": {"electrons_per_atom": 1.7, "centre_eV": null, "lower_mark_eV": null, "upper_mark_eV": -2.7}, "S 3p": {"electrons_per_atom": 4.8, "centre_eV": -3.1, "lower_mark_eV": -5.3, "upper_mark_eV": -1.4}}, "shares_within_0.3_eV_of_the_valence_band_top_percent": {"S 3p": 56, "Mn 3d": 33, "Sc 3d": 5, "Ga 4p": 1, "Ga 4s": 1, "the rest": 4}, "shares_within_0.3_eV_of_the_conduction_band_bottom_percent": {"Sc 3d": 69, "Ga 4s": 10, "Mn 3d": 6, "S 3p": 6, "Ga 4p": 1, "the rest": 8}, "shares_of_the_highest_filled_state_percent": {"S 3p": 59, "Mn 3d": 33, "Sc 3d": 2, "Ga 4s": 1, "the rest": 4}, "shares_of_the_lowest_empty_state_percent": {"Sc 3d": 66, "Ga 4s": 11, "S 3p": 6, "Mn 3d": 6, "Ga 4p": 1, "the rest": 10}}, "structure": {"cell": {"a": 12.832, "b": 7.389, "c": 6.089}, "sites": [["Mn", "4a", 0, 0, 0], ["Sc", "4c", 0.2336, 0.25, 0.5034], ["Ga", "4c", 0.4115, 0.25, 0.9247], ["S", "4c", 0.0706, 0.25, 0.7434], ["S", "4c", 0.4098, 0.25, 0.2905], ["S", "8d", 0.1687, 0.5113, 0.2519]], "relaxed_in": "r²SCAN", "starting_structure": "a calculated one from the Materials Project"}, "ground_state": {"method": "r²SCAN", "program": "our DFT code", "energy_above_hull_meV_per_atom": 21, "magnetic_order": "antiferromagnetic"}, "notes_on_the_results": {"notes": ["Part of Sc 3d lies far down, among the s bands, which pull its lower mark down to −9.9 eV, and can pull its centre too, which comes out at −3.47 eV, so neither is given as a value.", "Part of Ga 4p lies far down, among the s bands, which pull its lower mark down to −13.1 eV, and can pull its centre too, which comes out at −7.26 eV, so neither is given as a value.", "The remaining notes are on the crystal's structure and ground state.", "Without a U, the gap in r²SCAN of a compound with moments on an open d shell can be several times too narrow."]}, "run_times": {"this_property": ["Our DFT code, r²SCAN single point with density of states (28 atoms, 48 k-points, 360-point k-mesh for the density of states, spin-polarised): 2.4 min on 16 vCPUs (AMD EPYC)."]}}